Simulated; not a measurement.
{"property": "formation energy and charge levels of a defect in a 2D semiconductor or insulator", "host": "monolayer MoS₂ (2H)", "formula": "MoS2", "defect": "Fe on a site of Mo beside O on a site of S", "symbol": "Fe_Mo–O_S", "series": ["Atoms on a site of Mo, beside O on a site of S, in monolayer MoS₂, with what is put in changing", "Monolayers with Fe on the site of a cation beside O on the site of an anion, with the host changing"], "method": "Plane-wave PAW DFT in our DFT code, on a free-standing monolayer that repeats only in its plane, with no symmetry and no vibrations. r²SCAN+rVV10 made 94 rough relaxations in a cell of 48 sites at one k-point, from different sites, remade bonds, random moves and net spins, and from the lowest neutral shapes among 120 relaxations in the learned potential PET-MAD and in another. r²SCAN+rVV10 relaxed the lowest few at each charge in the main cell of 108 sites at Γ, and HSE06, which has no dispersion here, relaxed the lowest few of those, and each charge's shape at the next. r²SCAN+rVV10 also tried HSE06's lowest. rev-vdW-DF2 relaxed only r²SCAN+rVV10's lowest, or failing that HSE06's. Each of these three functionals has its own lattice, which is held. Forces were brought under 0.025 eV/Å. The charges from −2 to +2 were tried. The screened hybrid is a single point on HSE06's structure. It is r²SCAN with a share of exact exchange that follows the sheet's calculated screening, from 6% at short range to 100% at long range. Spin–orbit coupling is only in the values that name it, which are single points with any moment along the normal. Each listed charge's lowest state in the main cell was tested by our DFT code's search for lower electronic states. A charged cell is corrected to a lone defect by our own form of the dielectric-slab correction (after Komsa and others, Phys. Rev. X 4, 031044), with r²SCAN+rVV10's static polarisabilities and the far atoms' potentials.", "lab_check_and_known_error": "This kind missed its lab check for levels, sites and ionisation energies, and passed it for the type of doping. The levels were measured by tunnelling in Mo and W dichalcogenides on substrates, while these sheets are free, and are themselves uncertain by 0.1 to 0.35 eV. With spin–orbit shifts added, HSE06's one-electron levels missed 21 measured depths by 0.30 eV on average (14% of the gap, against a mark of 10%), mostly by being shallower, and ordered 87% of clearly different pairs rightly. Its charge transition levels missed 12 by 0.29 eV (15%), the screened hybrid's by 0.27 (14%), and both ordered only 55% rightly. HSE06 had the measured type of doping in 24 of 26 cases, and the site, shape or spin in 10 of 14, some of them measured on thicker crystals, and two hosts' ionisation energies missed by 3% on average. Before doubtful measurements were set aside those were 25 of 29, 10 of 15 and, for three hosts, 6%. No formation energy was checked against a measurement. In r²SCAN+rVV10, and mostly in Mo and W dichalcogenides, a cell about twice as large moved formation energies and levels by 0.02 eV on average (under 1% of the mean energy or gap), though a shallow carrier's can move by 0.2. In that functional VASP repeated 49 formation energies to 0.02 eV on average (0.7% of their mean size), and 99 levels to under 0.01 eV (0.3% of the gap). In 59 cases from across this kind, a search with three times the starts found an HSE06 state that was over 0.1 eV lower (4% of a typical gap) at 10 of 195 charges, by up to 0.85 eV, though at none in a Mo or W dichalcogenide.", "definitions": "A defect counts as named while its guests stay near their sites and no other atom leaves its own by most of a bond. Other defects of the same atoms, such as swaps, weren't searched in full. Charge transition levels are thermodynamic, between the lowest shapes and spins found at each charge, and include the weakly screened energy of charging a sheet in vacuum. Of the band gaps, only the screened hybrid's and G₀W₀'s have that energy too, so a level just beyond another method's edge (a negative depth) can be inside a free sheet's gap. The screened hybrid's depths can be a few tenths of an eV too large, as its gap is mostly wider than G₀W₀'s and lacks spin–orbit coupling. A substrate or a dielectric would narrow the gap, and make donors and acceptors shallower. A carrier spreads over the cell if its mean weight on the outer half of the atoms is over 60% of that on all. A charge that is only such a carrier isn't counted, and a method that doesn't hold a charge has no value for its levels. A defect that is positive at mid-gap acts as a donor, and one that is negative as an acceptor, while a neutral one may still be a deep trap. There two charges are given where a level lies within 0.1 eV, and a neutral defect's spread carrier counts as given up. The screening length is 2π times the in-plane polarisability. One-electron levels are Kohn–Sham eigenvalues above that method's valence band, aligned by the far atoms with no charge correction. They're among the ten bands on either side of the last filled one, less those that spread over the cell. Without spin or spin–orbit coupling each holds two electrons. HSE06's solid reservoirs have r²SCAN+rVV10's cells, which are scaled to its own minimum unless they hold layers, chains or molecules. In a limit that is rich in one of the host's elements, the monolayer sets the other's, and no further compound is considered. A method in which the monolayer is unstable against its elements has no such limits. Heights count from the bent sheet, and nearest atoms are in Å from the defect's middle, with z along the normal. Moments are Hirshfeld's. A small v is a vacancy.", "notes": ["The functionals differ over magnetic metals, and HSE06 suits them least, so formation energies from metallic Fe are less sure, though the levels don't rest on that. In HSE06, r²SCAN+rVV10 and rev-vdW-DF2 that metal has 2.9, 2.6 and 2.1 μB, and a cohesion of 3.3, 4.9 and 5.0 eV an atom.", "Fe_Mo–O_S(+1) has opposed moments in HSE06, which favours them, so it may be a broken-symmetry stand-in for the true spin state. Its largest moment is 3.0 μB there, and 2.0 in r²SCAN+rVV10.", "Fe_Mo–O_S(+1) ended with other moments in rev-vdW-DF2 than it started with.", "Fe_Mo–O_S(0) has opposed moments in HSE06, which favours them, so it may be a broken-symmetry stand-in for the true spin state. Its largest moment is 3.5 μB there, and 2.6 in r²SCAN+rVV10.", "Fe_Mo–O_S(-1) has opposed moments in HSE06, which favours them, so it may be a broken-symmetry stand-in for the true spin state. Its largest moment is 3.6 μB there, and 3.3 in r²SCAN+rVV10.", "Fe_Mo–O_S(-1) ended with other moments in rev-vdW-DF2 than it started with.", "Fe_Mo–O_S(-2) ended with other moments in rev-vdW-DF2 than it started with.", "In HSE06 the level to the charge +2 lies well inside the valence band, and isn't listed.", "In the screened hybrid the charge -2 is stable over less than 0.15 eV, which is within the method's error."], "host_values": {"lattice_constants_Å": {"HSE06": [3.15], "r²SCAN+rVV10": [3.172], "rev-vdW-DF2": [3.17]}, "bonds_in_HSE06_Å": {"Mo–S": [2.39]}, "band_gap_eV": {"HSE06": 2.22, "screened hybrid": 2.75, "r²SCAN+rVV10": 1.77, "rev-vdW-DF2": 1.73, "r²SCAN+rVV10 with spin–orbit coupling": 1.73, "G₀W₀ from r²SCAN, on HSE06's structure": 2.49}, "valence_band_from_the_vacuum_eV": {"HSE06": -6.38, "screened hybrid": -6.66, "r²SCAN+rVV10": -6.16, "rev-vdW-DF2": -6.16, "r²SCAN+rVV10 with spin–orbit coupling": -6.12}, "static_screening_length_in_r²SCAN+rVV10_Å": 42.2, "formation_energy_eV_per_formula_unit": {"HSE06": -2.92, "r²SCAN+rVV10": -2.78, "rev-vdW-DF2": -2.68}}, "formation_energy_when_neutral_eV": {"from bcc Fe, O₂ gas, bcc Mo and α-S": {"HSE06": 2.56, "r²SCAN+rVV10": 2.15, "rev-vdW-DF2": 1.87}, "on the two limits": "They are lower bounds, since a guest's own compounds with the host's elements may form first, which can raise them by several eV.", "Mo-rich, with Fe from bcc Fe and O from O₂ gas": {"HSE06": 1.1, "r²SCAN+rVV10": 0.76, "rev-vdW-DF2": 0.53}, "S-rich, with Fe from bcc Fe and O from O₂ gas": {"HSE06": -0.36, "r²SCAN+rVV10": -0.63, "rev-vdW-DF2": -0.81}}, "energy_to_part_it_into_its_two_neutral_defects_eV": {"HSE06": 0.16, "r²SCAN+rVV10": 0.05, "rev-vdW-DF2": -0.23}, "charge_with_the_Fermi_level_at_mid_gap": {"HSE06": "0", "screened hybrid": "0", "r²SCAN+rVV10": "0", "rev-vdW-DF2": "0"}, "charges_stable_within_the_gap": {"HSE06": [1, 0, -1], "screened hybrid": [1, 0, -1, -2]}, "charge_transition_levels": [{"transition": "(+1/0)", "from_the_vacuum_eV": {"HSE06": -6.17, "screened hybrid": -5.93, "r²SCAN+rVV10": -5.85, "rev-vdW-DF2": -5.65, "r²SCAN+rVV10 with spin–orbit coupling": -5.85}, "above_the_valence_band_eV": {"HSE06": 0.21, "screened hybrid": 0.72, "r²SCAN+rVV10": 0.31, "rev-vdW-DF2": 0.51, "r²SCAN+rVV10 with spin–orbit coupling": 0.28}, "below_the_conduction_band_eV": {"HSE06": 2.02, "screened hybrid": 2.03, "r²SCAN+rVV10": 1.46, "rev-vdW-DF2": 1.22, "r²SCAN+rVV10 with spin–orbit coupling": 1.45}}, {"transition": "(0/-1)", "from_the_vacuum_eV": {"HSE06": -5.03, "screened hybrid": -5.01, "r²SCAN+rVV10": -4.92, "rev-vdW-DF2": -4.81, "r²SCAN+rVV10 with spin–orbit coupling": -4.92}, "above_the_valence_band_eV": {"HSE06": 1.34, "screened hybrid": 1.65, "r²SCAN+rVV10": 1.24, "rev-vdW-DF2": 1.35, "r²SCAN+rVV10 with spin–orbit coupling": 1.2}, "below_the_conduction_band_eV": {"HSE06": 0.88, "screened hybrid": 1.1, "r²SCAN+rVV10": 0.53, "rev-vdW-DF2": 0.38, "r²SCAN+rVV10 with spin–orbit coupling": 0.53}}, {"transition": "(-1/-2)", "from_the_vacuum_eV": {"HSE06": -3.99, "screened hybrid": -3.95, "r²SCAN+rVV10": -3.95, "rev-vdW-DF2": -3.89, "r²SCAN+rVV10 with spin–orbit coupling": -3.95}, "above_the_valence_band_eV": {"HSE06": 2.39, "screened hybrid": 2.71, "r²SCAN+rVV10": 2.21, "rev-vdW-DF2": 2.27, "r²SCAN+rVV10 with spin–orbit coupling": 2.18}, "below_the_conduction_band_eV": {"HSE06": -0.17, "screened hybrid": 0.04, "r²SCAN+rVV10": -0.44, "rev-vdW-DF2": -0.54, "r²SCAN+rVV10 with spin–orbit coupling": -0.45}}], "agreement_of_the_methods": "HSE06, r²SCAN+rVV10 and rev-vdW-DF2 agree on the sign of the formation energy from the elements, and span 0.69 eV, or 27% of the largest. HSE06, screened hybrid, r²SCAN+rVV10 and rev-vdW-DF2 agree on its charge at mid-gap. From the vacuum, the 4 functionals' (+1/0) levels span 0.52 eV, or 23% of HSE06's gap. From the vacuum, the 4 functionals' (0/-1) levels span 0.22 eV, or 10% of HSE06's gap. From the vacuum, the 4 functionals' (-1/-2) levels span 0.10 eV, or 5% of HSE06's gap.", "states": [{"charge": 1, "method": "HSE06", "net_spin_μB": 1, "structure": "One Fe lies 0.07 Å along the normal from a site of Mo, with 1 O at 2.21 Å, 5 S at 2.31 (×2), 2.33 (×2) and 2.47 Å and 6 Mo at 3.11 (×2), 3.14 (×2) and 3.17 (×2) Å. One O lies 0.53 Å inwards and 0.10 Å sideways from a site of S, with 2 Mo at 1.99 Å and 1 Fe at 2.21 Å. The two sites are 2.39 Å apart. The Fe and the O are 2.21 Å apart.", "largest_moments_μB": ["Fe 2.96", "Mo -0.29", "Mo -0.29", "Mo -0.26", "Mo -0.26", "Mo -0.24", "Mo -0.24"], "Bader_charges_e": ["Fe +1.07", "O -1.08"], "one_electron_levels_in_the_gap_eV": {"HSE06": ["1.03: up, empty, 58% on Mo, 36% on S, 5% on Fe", "1.08: up, empty, 73% on S, 20% on Fe, 6% on Mo", "1.23: up, empty, 57% on Mo, 36% on S, 5% on Fe", "1.45: up, empty, 64% on Mo, 29% on S", "1.85: down, empty, 43% on Mo, 40% on Fe, 15% on S"], "r²SCAN+rVV10 with spin–orbit coupling": ["0.72: empty", "0.76: empty", "0.87: empty", "1.06: empty", "1.10: empty", "1.25: empty", "1.38: empty"]}, "charge_correction_eV": 0.73, "nearest_atoms": ["Fe 0.00 -0.96 -0.12", "O 0.00 0.96 0.97", "Mo -1.48 1.77 -0.09", "Mo 1.48 1.77 -0.09", "S 1.50 -1.81 1.46", "S -1.50 -1.81 1.46", "S 1.55 -1.88 -1.57", "S -1.55 -1.88 -1.57", "S 0.00 0.90 -1.73", "S 3.06 0.86 1.50", "S -3.06 0.86 1.50", "S -1.54 3.56 1.50", "S 1.54 3.56 1.50", "Mo 3.14 -0.96 -0.04", "Mo -3.14 -0.96 -0.04", "Mo 1.59 -3.70 -0.03", "Mo -1.59 -3.70 -0.03", "Mo 0.00 4.50 -0.05"], "next_states_found": [{"higher_by_eV": {"HSE06": 0.41}, "net_spin_μB": 3, "structure": "One Fe lies 0.06 Å along the normal and 0.15 Å sideways from a site of Mo, with 1 O at 2.21 Å, 5 S at 2.29 (×2), 2.32, 2.34 and 2.52 Å and 6 Mo at 3.04, 3.07, 3.09, 3.16, 3.26 and 3.32 Å. One O lies 0.56 Å inwards and 0.07 Å sideways from a site of S, with 2 Mo at 2.00 Å and 1 Fe at 2.21 Å. The two sites are 2.39 Å apart. The Fe and the O are 2.21 Å apart."}]}, {"charge": 0, "method": "HSE06", "net_spin_μB": 2, "structure": "One Fe lies 0.09 Å sideways from a site of Mo, with 1 O at 2.10 Å, 5 S at 2.44 Å and 6 Mo at 3.04 (×2), 3.16 (×2) and 3.25 (×2) Å. One O lies 0.54 Å inwards and 0.10 Å sideways from a site of S, with 2 Mo at 2.00 Å and 1 Fe at 2.10 Å. The two sites are 2.39 Å apart. The Fe and the O are 2.10 Å apart.", "largest_moments_μB": ["Fe 3.52", "Mo -0.34", "Mo -0.34", "Mo -0.33", "Mo -0.33", "Mo -0.29", "Mo -0.29"], "Bader_charges_e": ["Fe +1.23", "O -1.09"], "one_electron_levels_in_the_gap_eV": {"HSE06": ["0.24: up, filled, 83% on S, 11% on Fe, 6% on Mo", "1.26: up, empty, 60% on Mo, 34% on S", "1.39: up, empty, 59% on Mo, 36% on S", "1.72: up, empty, 65% on Mo, 29% on S", "0.14: down, filled, 49% on Mo, 33% on S, 14% on Fe"], "r²SCAN+rVV10 with spin–orbit coupling": ["0.05: filled", "0.11: filled", "0.53: filled", "0.98 (×2): empty", "1.08: empty", "1.46: empty", "1.63: empty"]}, "nearest_atoms": ["Fe 0.00 -0.91 -0.09", "O 0.00 0.91 0.96", "Mo -1.49 1.74 -0.10", "Mo 1.49 1.74 -0.10", "S 1.57 -1.88 1.50", "S -1.57 -1.88 1.50", "S -1.61 -1.94 -1.59", "S 1.61 -1.94 -1.59", "S 0.00 0.87 -1.75", "S 3.06 0.81 1.49", "S -3.06 0.81 1.49", "S -1.54 3.51 1.50", "S 1.54 3.51 1.50", "Mo 3.16 -1.02 -0.03", "Mo -3.16 -1.02 -0.03", "Mo 1.60 -3.74 -0.03", "Mo -1.60 -3.74 -0.03", "Mo 0.00 4.46 -0.05"], "next_states_found": [{"higher_by_eV": {"HSE06": 0.19}, "net_spin_μB": 2, "structure": "One Fe lies 0.06 Å along the normal and 0.07 Å sideways from a site of Mo, with 1 O at 2.15 Å, 5 S at 2.31 (×2), 2.33 (×2) and 2.51 Å and 6 Mo at 3.07 (×2), 3.12 (×2) and 3.23 (×2) Å. One O lies 0.54 Å inwards and 0.13 Å sideways from a site of S, with 2 Mo at 1.99 Å and 1 Fe at 2.15 Å. The two sites are 2.39 Å apart. The Fe and the O are 2.15 Å apart. Its moments are opposed (a broken-symmetry state), so this isn't a true gap between multiplets."}, {"higher_by_eV": {"HSE06": 0.64}, "net_spin_μB": 4, "structure": "One Fe lies 0.12 Å sideways from a site of Mo, with 1 O at 2.17 Å, 5 S at 2.29 (×2), 2.33 (×2) and 2.57 Å and 6 Mo at 3.02, 3.06, 3.13, 3.20, 3.24 and 3.30 Å. One O lies 0.58 Å inwards and 0.09 Å sideways from a site of S, with 2 Mo at 2.00 Å and 1 Fe at 2.17 Å. The two sites are 2.39 Å apart. The Fe and the O are 2.17 Å apart."}]}, {"charge": -1, "method": "HSE06", "net_spin_μB": 3, "structure": "One Fe lies 0.05 Å along the normal and 0.15 Å sideways from a site of Mo, with 1 O at 2.09 Å, 5 S at 2.42 (×4) and 2.46 Å and 6 Mo at 3.01 (×2), 3.15 (×2) and 3.29 (×2) Å. One O lies 0.54 Å inwards and 0.13 Å sideways from a site of S, with 2 Mo at 2.00 Å and 1 Fe at 2.09 Å. The two sites are 2.39 Å apart. The Fe and the O are 2.08 Å apart.", "largest_moments_μB": ["Fe 3.58", "Mo -0.35", "Mo -0.35", "Mo -0.23", "Mo -0.23", "S 0.10", "S 0.08"], "Bader_charges_e": ["Fe +1.25", "O -1.10"], "one_electron_levels_in_the_gap_eV": {"HSE06": ["0.46: up, filled, 83% on S, 11% on Fe, 6% on Mo", "0.71: up, filled, 60% on Mo, 36% on S", "1.58: up, empty, 57% on Mo, 37% on S, 5% on Fe", "1.70: up, empty, 65% on Mo, 28% on S", "0.13: down, filled, 64% on Mo, 27% on S, 7% on Fe", "0.48: down, filled, 51% on Mo, 31% on S, 16% on Fe"], "r²SCAN+rVV10 with spin–orbit coupling": ["0.13: filled", "0.32: filled", "0.42: filled", "0.71 (×2): filled", "1.14: empty", "1.22: empty"]}, "charge_correction_eV": 0.78, "nearest_atoms": ["Fe 0.00 -0.90 -0.11", "O 0.00 0.90 0.94", "Mo -1.49 1.72 -0.11", "Mo 1.49 1.72 -0.11", "S -1.54 -1.91 1.48", "S 1.54 -1.91 1.48", "S -1.58 -1.97 -1.59", "S 1.58 -1.97 -1.59", "S 0.00 0.90 -1.79", "S 3.04 0.77 1.48", "S -3.04 0.77 1.48", "S -1.54 3.48 1.49", "S 1.54 3.48 1.49", "Mo 3.15 -1.08 -0.04", "Mo -3.15 -1.08 -0.04", "Mo 1.56 -3.80 -0.02", "Mo -1.56 -3.80 -0.02", "Mo 0.00 4.43 -0.06"], "next_states_found": [{"higher_by_eV": {"HSE06": 0.33}, "net_spin_μB": 3, "structure": "One Fe lies 0.06 Å along the normal and 0.05 Å sideways from a site of Mo, with 1 O at 2.16 Å, 5 S at 2.30 (×2), 2.32 (×2) and 2.51 Å and 6 Mo at 3.06, 3.10, 3.14, 3.18 and 3.21 (×2) Å. One O lies 0.55 Å inwards and 0.10 Å sideways from a site of S, with 2 Mo at 1.97 and 2.02 Å and 1 Fe at 2.16 Å. The two sites are 2.39 Å apart. The Fe and the O are 2.15 Å apart."}, {"higher_by_eV": {"HSE06": 0.76}, "net_spin_μB": 5, "structure": "One Fe lies 0.10 Å sideways from a site of Mo, with 1 O at 2.18 Å, 5 S at 2.27 (×2), 2.33 (×2) and 2.57 Å and 6 Mo at 3.07, 3.11 (×2), 3.19, 3.22 and 3.29 Å. One O lies 0.58 Å inwards and 0.07 Å sideways from a site of S, with 2 Mo at 1.97 and 2.02 Å and 1 Fe at 2.18 Å. The two sites are 2.39 Å apart. The Fe and the O are 2.19 Å apart."}]}, {"charge": -2, "method": "HSE06", "net_spin_μB": 4, "structure": "One Fe lies 0.05 Å along the normal and 0.11 Å sideways from a site of Mo, with 1 O at 2.09 Å, 5 S at 2.41 (×3), 2.44 and 2.46 Å and 6 Mo at 3.01, 3.07, 3.15, 3.18, 3.26 and 3.28 Å. One O lies 0.56 Å inwards and 0.10 Å sideways from a site of S, with 2 Mo at 1.98 and 2.02 Å and 1 Fe at 2.09 Å. The two sites are 2.38 Å apart. The Fe and the O are 2.10 Å apart.", "largest_moments_μB": ["Fe 3.66", "Mo -0.30", "Mo -0.26", "Mo 0.15", "S 0.14", "Mo 0.13", "S 0.13"], "Bader_charges_e": ["Fe +1.29", "O -1.10"], "one_electron_levels_in_the_gap_eV": {"HSE06": ["0.14: up, filled, 62% on S, 18% on Mo, 11% on Fe, 10% on O", "0.61: up, filled, 82% on S, 12% on Fe, 6% on Mo", "0.87: up, filled, 57% on Mo, 38% on S", "1.03: up, filled, 59% on Mo, 35% on S", "1.80: up, empty, 62% on Mo, 31% on S", "0.29: down, filled, 57% on Mo, 30% on S, 11% on Fe", "0.38: down, filled, 61% on Mo, 28% on S, 10% on Fe", "0.76: down, filled, 49% on Mo, 31% on S, 17% on Fe"], "r²SCAN+rVV10 with spin–orbit coupling": ["0.03: filled", "0.21: filled", "0.35: filled", "0.48: filled", "0.69: filled", "0.88: filled", "0.91: filled", "1.07: filled", "1.33: empty"]}, "charge_correction_eV": 3.1, "nearest_atoms": ["Fe -0.01 -0.91 -0.11", "O 0.01 0.91 0.93", "Mo -1.45 1.74 -0.10", "Mo 1.54 1.73 -0.11", "S 1.54 -1.86 1.48", "S -1.57 -1.91 1.49", "S 1.58 -1.93 -1.60", "S -1.61 -1.97 -1.59", "S 0.03 0.90 -1.78", "S -3.03 0.79 1.48", "S -1.53 3.51 1.50", "S 3.08 0.81 1.49", "S 1.56 3.51 1.50", "Mo -3.15 -1.06 -0.04", "Mo 1.58 -3.76 -0.02", "Mo 3.17 -0.99 -0.05", "Mo -1.59 -3.79 -0.02", "Mo 0.01 4.46 -0.05"], "next_states_found": [{"higher_by_eV": {"HSE06": 0.29}, "net_spin_μB": 6, "structure": "One Fe lies 0.14 Å sideways from a site of Mo, with 1 O at 2.01 Å, 5 S at 2.45 Å and 6 Mo at 3.01 (×2), 3.19 (×2) and 3.33 (×2) Å. One O lies 0.57 Å inwards and 0.08 Å sideways from a site of S, with 1 Fe at 2.01 Å and 2 Mo at 2.02 Å. The two sites are 2.39 Å apart. The Fe and the O are 2.01 Å apart."}]}], "lowest_neutral_shapes_of_the_search": [{"method": "r²SCAN+rVV10, roughly, in the small cell", "above_the_lowest_eV": 0.0, "net_spin_μB": 2, "structure": "One Fe lies 0.06 Å along the normal from a site of Mo, with 1 O at 2.20 Å, 5 S at 2.28, 2.31 (×2), 2.33 and 2.51 Å and 6 Mo at 3.09, 3.11, 3.13, 3.15 and 3.23 (×2) Å. One O lies 0.53 Å inwards and 0.13 Å sideways from a site of S, with 2 Mo at 2.00 Å and 1 Fe at 2.20 Å. The two sites are 2.40 Å apart. The Fe and the O are 2.20 Å apart."}, {"method": "r²SCAN+rVV10, roughly, in the small cell", "above_the_lowest_eV": 0.26, "net_spin_μB": 0, "structure": "One Fe lies 0.27 Å along the normal and 0.22 Å sideways from a site of Mo, with 5 S at 2.20 (×2), 2.24 and 2.29 (×2) Å and 6 Mo at 3.00 (×2), 3.14, 3.16, 3.33 and 3.35 Å. One O lies 0.33 Å inwards and 0.36 Å sideways from a site of S, with 2 Mo at 1.96 Å. The two sites are 2.40 Å apart. The Fe and the O are 2.86 Å apart."}, {"method": "r²SCAN+rVV10, roughly, in the small cell", "above_the_lowest_eV": 1.73, "net_spin_μB": 2, "structure": "One S lies 1.24 Å inwards and 0.49 Å sideways from a site of S, with 1 Fe at 2.06 Å, 1 S at 2.10 Å and 2 Mo at 2.33 Å. One Fe lies 0.25 Å along the normal and 0.72 Å sideways from a site of Mo, with 1 O at 1.94 Å, 4 S at 2.06, 2.20, 2.23 and 2.26 Å and 4 Mo at 2.59, 2.69, 3.12 and 3.35 Å. From it, that site's other neighbours are 1 S at 3.34 Å. One O lies 0.62 Å inwards and 0.09 Å sideways from a site of S, with 1 Fe at 1.94 Å and 2 Mo at 2.04 Å. The Fe and the O are 1.94 Å apart."}, {"method": "r²SCAN+rVV10, roughly, in the small cell", "above_the_lowest_eV": 1.89, "net_spin_μB": 2, "structure": "One S lies 1.17 Å inwards and 0.46 Å sideways from a site of S, with 1 O at 1.69 Å, 1 Fe at 2.03 Å and 2 Mo at 2.30 Å. One Fe lies 0.18 Å along the normal and 0.65 Å sideways from a site of Mo, with 5 S at 2.03, 2.21 (×2) and 2.25 (×2) Å and 4 Mo at 2.71 (×2) and 3.25 (×2) Å. One O lies 0.42 Å inwards and 0.21 Å sideways from a site of S, with 1 S at 1.69 Å and 2 Mo at 2.15 Å. The Fe and the O are 3.02 Å apart."}], "run_times": ["r²SCAN+rVV10 single point in our DFT code (48 atoms): 16 s on 4 vCPUs (AMD EPYC).", "r²SCAN+rVV10 rough relaxations of the search, up to eight in turn, in our DFT code, 19 runs (48 atoms): 45 to 1,485 s each on 4 vCPUs (AMD EPYC 9755).", "relaxations with a learned potential, and not DFT (48 atoms): 3 s on one shared H100.", "relaxations with the learned potential PET-MAD, and not DFT (48 atoms): 86 s on 16 vCPUs (Intel Xeon).", "r²SCAN+rVV10 single point in our DFT code, 7 runs (108 atoms): 28 to 149 s each on 16 vCPUs (AMD EPYC, AMD EPYC 9755, Intel Xeon 6975P-C, Intel Xeon Platinum 8488C).", "r²SCAN+rVV10 relaxation in our DFT code, 14 runs (108 atoms): 89 to 270 s each on 16 vCPUs (AMD EPYC 9755, Intel Xeon 6975P-C, Intel Xeon Platinum 8488C).", "HSE06 single point in our DFT code (108 atoms): 13 s on one H200.", "HSE06 relaxation in our DFT code, 16 runs (108 atoms): 16 to 56 s each on one H100.", "HSE06 search for a lower electronic state in our DFT code, 5 runs (108 atoms): 49 to 87 s each on one H100.", "r²SCAN+rVV10 search for a lower electronic state in our DFT code, 6 runs (108 atoms): 311 to 1,365 s each on 16 vCPUs (AMD EPYC 9755, Intel Xeon 6975P-C).", "screened hybrid single point in our DFT code (108 atoms): 24 s on one H200.", "screened hybrid single point with a search for a lower electronic state in our DFT code, 5 runs (108 atoms): 96 to 114 s each on one H100.", "rev-vdW-DF2 single point in our DFT code (108 atoms): 30 s on 16 vCPUs (AMD EPYC).", "rev-vdW-DF2 relaxation with a search for a lower electronic state in our DFT code, 5 runs (108 atoms): 111 to 675 s each on 16 vCPUs (AMD EPYC 9755, Intel Xeon 6975P-C).", "r²SCAN+rVV10 spin–orbit single point in our DFT code (108 atoms): 11 s on one H200.", "r²SCAN+rVV10 spin–orbit single point with a search for a lower electronic state in our DFT code, 5 runs (108 atoms): 20 to 41 s each on one H100."]}